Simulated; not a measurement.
{"material": "I4/mmm WSi₂(001) on P6₃/mmc Tb(0001)", "family": "joints between two conductors", "design": {"substrate": "Tb", "film": "WSi2", "fit": 1}, "method": "One abrupt interface between two stoichiometric slabs in vacuum, at 0 K, with the film strained to the substrate. Indices are on the axes of each space group's standard setting. Each crystal was relaxed beforehand in r²SCAN+rVV10 in VASP. The learned potential PET-MAD ranked its faces and endings, and with D3 chose the arrangement, and but for magnetic metals and some other magnets set the film's thinning and inner displacements and each slab's far face, which DFT holds as they are. r²SCAN+rVV10 in our DFT code (PAW, 480 eV, dipole correction) relaxed up to 6 Å on each side of the interface, and the same atoms of each slab alone, for up to three pairs of endings. The values are those of the pair with the highest work of separation less the cost of its two cuts, which is the potential's less what the bare slabs gain in DFT.", "check_against_measurements": {"summary": "The works were compared with published values for 30 pairs. The 6 pairs of solid elements, whose values rest on estimated surface energies, were 0.27 J/m² off (root mean square), but the 24 of a metal on a carbide, nitride or boride, mostly measured as liquid drops and then raised by 28% (the median by which the solid metals' calculated surface energies exceed their liquids' measured surface tensions), were 1.3 J/m² too high on average, and their differences hardly beat predicting none (1.15 against 1.26 J/m²). The work functions of 41 faces, nearly all of elements, were 0.31 eV off, and 0.11 eV too low on average. Works between other compounds, and the distance, are unchecked. About a fifth of the library was added after this comparison: most of its magnets, ordered alloys and semimetals, every crystal of over 24 atoms, and those with Pr, Nd or a noble gas.", "properties": {"work of separation": {"bar": "missed, with an error in a change of 1.18 J/m², against a bar of 0.45 and 1.44 for predicting no change", "least_change_taken_as_resolved": "1.45 J/m²"}, "contact potential": {"bar": "missed, with an error in a change of 0.41 eV, against a bar of 0.30 and 0.82 for predicting no change", "least_change_taken_as_resolved": "0.45 eV"}}}, "known_limit": "Where our DFT code holds a lanthanide's 4f shell in the core, it uses pslibrary's PAW files with an added f projector. That projector was set by agreement with VASP, so a repeat in VASP isn't wholly independent.", "warnings": ["The 4f electrons of Tb are held in the core, as for a trivalent atom, by pslibrary's PAW files with an added f projector that was set by agreement with VASP.", "Nothing tests how far the two crystals would react in time, or whether this interface could be grown. Other faces, endings or oxygen contents can give very different values."], "substrate": {"formula": "Tb", "space_group": "P6_3/mmc", "lattice_lengths_A": [3.636, 3.636, 5.632], "face": "(0001)", "cells_in_the_ending": 1, "outer_planes_before_relaxing": "Tb, Tb at 2.8 Å", "bare_work_function_eV": 3.35}, "film": {"formula": "WSi2", "space_group": "I4/mmm", "lattice_lengths_A": [3.204, 3.204, 7.795], "face": "(001)", "cells_in_the_ending": 1, "outer_planes_before_relaxing": "Si, W at 1.3 Å, Si at 2.6 Å", "on_the_relaxed_bare_face": "each element's outermost atom lies at a depth of 0.0 Å for Si and 1.3 Å for W", "note": "The lattice lengths are the unstrained crystal's, and the bare levels the strained film's.", "bare_work_function_eV": 4.66}, "fit": "8 cells of WSi₂(001) on 7 of Tb(0001), with [010] along [1-100], in 80.2 Å² and 107 atoms; the film is strained by −0.7% and −1.7% in the plane and +0.6% along its normal", "values": {"work_of_separation_J_per_m2": 4.13, "shortest_distance_across_A": 2.81, "contact_potential_eV": 1.3}, "standard_errors": {}, "definitions": {"work_of_separation_J_per_m2": "The energy to part the interface into two relaxed slabs, with the film still strained.", "shortest_distance_across_A": "The shortest distance between an atom of the substrate and one of the film.", "contact_potential_eV": "The film's work function less the substrate's, on the bare faces that join."}, "search": ["the learned potential PET-MAD, with D3's dispersion, relaxed 32 placings, and has a work of separation of 3.85 J/m² for this one", "Tb ends, before relaxing and in one cell of its face, in Tb, Tb at 2.8 Å", "WSi₂ ends, before relaxing and in one cell of its face, in Si, W at 1.3 Å, Si at 2.6 Å", "the potential has no spin, and was given Y in place of Tb"], "other_endings": [], "bonding": "shortest distance across 2.81 Å (Si–Tb, the film's atom first); contacts within 1.17 times their covalent radii and 0.7 Å of both atoms' shortest: Si–Tb 27.4 per nm² at 2.81–3.17 Å, W–Tb 5.0 per nm² at 3.40–3.43 Å", "structure": {"cell_A": [[0.0, 6.298, 0.0], [-12.726, -3.149, 0.0], [0.0, 0.0, 38.4]], "symbols": "Tb Tb Tb Tb Tb Tb Tb Tb Tb Tb Tb Tb Tb Tb Tb Tb Tb Tb Tb Tb Tb Tb Tb Tb Tb Tb Tb Tb Tb Tb Tb Tb Tb Tb Tb Si W Si Si W Si Si W Si Si W Si Si W Si Si W Si Si W Si Si W Si Si W Si Si W Si Si W Si Si W Si Si W Si Si W Si Si W Si Si W Si Si W Si Si W Si Si W Si Si W Si Si W Si Si W Si Si W Si Si W Si", "substrate_atoms": 35, "positions_from_the_learned_potential_A": [[-9.09, 1.04, 7.24], [-10.91, 2.1, 9.98], [-9.09, 1.05, 12.84], [-10.93, 2.09, 15.69], [-9.26, 1.04, 18.7], [-5.45, 1.04, 7.24], [-7.27, 2.1, 9.98], [-5.45, 1.05, 12.84], [-7.31, 2.1, 15.71], [-5.53, 1.04, 18.53], [-7.27, 4.19, 7.24], [-9.09, -1.05, 9.98], [-7.27, 4.2, 12.84], [-9.05, -1.04, 15.71], [-7.11, 4.19, 18.7], [-1.82, 1.04, 7.24], [-3.64, 2.1, 9.98], [-1.82, 1.05, 12.84], [-3.66, 2.1, 15.68], [-1.83, 1.04, 18.47], [-3.64, 4.19, 7.24], [-5.45, -1.05, 9.98], [-3.64, 4.2, 12.84], [-5.43, -1.06, 15.69], [-3.55, 4.18, 18.66], [-10.91, -2.11, 7.24], [-12.73, -1.05, 9.98], [-10.91, -2.1, 12.84], [-12.71, -1.05, 15.68], [-10.85, -2.11, 18.52], [-0.0, 4.19, 7.24], [-1.82, 5.25, 9.98], [0.0, 4.2, 12.84], [-1.82, 5.23, 15.67], [-0.08, 4.18, 18.66], [-4.98, -0.54, 31.16], [-3.39, 4.18, 29.85], [-4.98, -0.54, 28.6], [-3.39, 4.18, 27.29], [-4.99, -0.54, 25.99], [-3.39, 4.18, 24.68], [-4.98, -0.52, 23.36], [-3.42, 4.18, 22.13], [-5.06, -0.68, 20.77], [-4.98, 2.6, 31.16], [-3.39, 1.03, 29.85], [-4.98, 2.6, 28.6], [-3.39, 1.03, 27.29], [-4.99, 2.61, 25.99], [-3.39, 1.03, 24.66], [-4.98, 2.59, 23.36], [-3.4, 1.03, 22.02], [-5.06, 2.75, 20.77], [-8.16, -0.54, 31.16], [-6.57, 4.18, 29.85], [-8.16, -0.54, 28.6], [-6.58, 4.18, 27.29], [-8.17, -0.54, 25.99], [-6.57, 4.18, 24.7], [-8.17, -0.54, 23.39], [-6.62, 4.18, 22.16], [-8.16, -0.53, 20.82], [-8.16, 2.6, 31.16], [-6.57, 1.03, 29.85], [-8.16, 2.6, 28.6], [-6.58, 1.03, 27.29], [-8.17, 2.61, 25.99], [-6.57, 1.03, 24.68], [-8.17, 2.61, 23.39], [-6.56, 1.03, 22.1], [-8.15, 2.6, 20.82], [-11.34, -0.54, 31.16], [-9.76, -2.12, 29.85], [-11.35, -0.54, 28.6], [-9.76, -2.12, 27.29], [-11.35, -0.54, 25.99], [-9.76, -2.12, 24.68], [-11.35, -0.56, 23.35], [-9.77, -2.12, 22.09], [-11.28, -0.4, 20.76], [-11.34, 2.6, 31.16], [-9.76, 1.03, 29.85], [-11.35, 2.6, 28.6], [-9.76, 1.03, 27.29], [-11.35, 2.61, 25.99], [-9.76, 1.03, 24.7], [-11.35, 2.63, 23.35], [-9.72, 1.03, 22.16], [-11.28, 2.46, 20.76], [-1.8, 2.6, 31.16], [-0.21, 1.03, 29.85], [-1.8, 2.6, 28.6], [-0.21, 1.03, 27.29], [-1.8, 2.61, 25.99], [-0.22, 1.03, 24.66], [-1.8, 2.58, 23.32], [-0.21, 1.03, 22.02], [-1.8, 2.77, 20.74], [-1.8, 5.75, 31.16], [-0.21, 4.18, 29.85], [-1.8, 5.75, 28.6], [-0.21, 4.18, 27.29], [-1.8, 5.76, 25.99], [-0.22, 4.18, 24.68], [-1.8, 5.78, 23.32], [-0.19, 4.18, 22.13], [-1.81, 5.59, 20.74]], "relaxed_positions_A": [[-9.09, 1.04, 7.24], [-10.91, 2.1, 9.98], [-9.09, 1.05, 12.84], [-10.93, 2.07, 15.61], [-9.27, 1.04, 18.7], [-5.45, 1.04, 7.24], [-7.27, 2.1, 9.98], [-5.45, 1.05, 12.84], [-7.34, 2.12, 15.65], [-5.55, 1.05, 18.5], [-7.27, 4.19, 7.24], [-9.09, -1.05, 9.98], [-7.27, 4.2, 12.84], [-9.01, -1.03, 15.65], [-7.08, 4.19, 18.7], [-1.82, 1.04, 7.24], [-3.64, 2.1, 9.98], [-1.82, 1.05, 12.84], [-3.67, 2.1, 15.64], [-1.82, 1.06, 18.4], [-3.64, 4.19, 7.24], [-5.45, -1.05, 9.98], [-3.64, 4.2, 12.84], [-5.42, -1.07, 15.61], [-3.54, 4.18, 18.66], [-10.91, -2.11, 7.24], [-12.73, -1.05, 9.98], [-10.91, -2.1, 12.84], [-12.69, -1.05, 15.64], [-10.82, -2.1, 18.49], [-0.0, 4.19, 7.24], [-1.82, 5.25, 9.98], [0.0, 4.2, 12.84], [-1.81, 5.21, 15.59], [-0.08, 4.18, 18.67], [-4.98, -0.54, 31.11], [-3.39, 4.19, 29.8], [-4.98, -0.54, 28.55], [-3.39, 4.19, 27.24], [-4.99, -0.54, 25.94], [-3.39, 4.19, 24.62], [-4.98, -0.52, 23.29], [-3.42, 4.19, 22.07], [-5.06, -0.7, 20.68], [-4.98, 2.61, 31.11], [-3.39, 1.04, 29.8], [-4.98, 2.61, 28.55], [-3.39, 1.04, 27.24], [-4.99, 2.61, 25.94], [-3.39, 1.04, 24.6], [-4.98, 2.59, 23.29], [-3.4, 1.03, 21.91], [-5.06, 2.77, 20.69], [-8.16, -0.54, 31.11], [-6.58, 4.19, 29.8], [-8.17, -0.54, 28.55], [-6.58, 4.19, 27.24], [-8.17, -0.54, 25.94], [-6.56, 4.19, 24.63], [-8.17, -0.54, 23.33], [-6.62, 4.19, 22.1], [-8.17, -0.53, 20.75], [-8.16, 2.61, 31.11], [-6.58, 1.04, 29.8], [-8.17, 2.61, 28.55], [-6.58, 1.04, 27.24], [-8.17, 2.61, 25.94], [-6.57, 1.04, 24.62], [-8.17, 2.61, 23.33], [-6.56, 1.04, 22.01], [-8.16, 2.6, 20.75], [-11.34, -0.54, 31.11], [-9.76, -2.11, 29.8], [-11.35, -0.54, 28.55], [-9.76, -2.11, 27.24], [-11.35, -0.54, 25.94], [-9.76, -2.11, 24.62], [-11.35, -0.56, 23.29], [-9.77, -2.11, 22.0], [-11.28, -0.38, 20.69], [-11.34, 2.61, 31.11], [-9.76, 1.04, 29.8], [-11.35, 2.61, 28.55], [-9.76, 1.04, 27.24], [-11.35, 2.61, 25.94], [-9.77, 1.04, 24.63], [-11.35, 2.63, 23.29], [-9.71, 1.04, 22.1], [-11.28, 2.45, 20.68], [-1.8, 2.61, 31.11], [-0.21, 1.04, 29.8], [-1.8, 2.61, 28.55], [-0.21, 1.04, 27.24], [-1.8, 2.61, 25.94], [-0.22, 1.04, 24.6], [-1.8, 2.58, 23.26], [-0.21, 1.03, 21.91], [-1.81, 2.78, 20.67], [-1.8, 5.76, 31.11], [-0.21, 4.19, 29.8], [-1.8, 5.76, 28.55], [-0.21, 4.19, 27.24], [-1.8, 5.76, 25.94], [-0.22, 4.19, 24.62], [-1.81, 5.8, 23.26], [-0.19, 4.19, 22.07], [-1.8, 5.6, 20.65]], "largest_force_eV_per_A": 0.023}, "run_times": ["structure search with the learned potential PET-MAD and D3 (107 atoms): 100 s on 16 vCPUs (AMD EPYC).", "r²SCAN+rVV10 relaxation of a slab in our DFT code, 3 runs (35 to 107 atoms): 22 to 385 s each on 16 vCPUs (AMD EPYC).", "r²SCAN+rVV10 single point of a slab in our DFT code, 3 runs (35 to 107 atoms): 83 to 364 s each on 16 vCPUs (AMD EPYC, Intel Xeon)."]}